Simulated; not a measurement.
{"formula": "CaAuSb", "space_group": "P6_3mc", "property": "surface energy and work function", "of": {"face": "(1 0 -1 2)", "terminations": ["Au, with Sb at 0.32 Å and 2 Ca at 0.68 Å beneath it as cut", "Sb, with Au at 0.32 Å and 2 Ca at 0.58 Å beneath it as cut"]}, "method": {"name": "r²SCAN on a slab", "program": "dft", "known_error": "In our r²SCAN tests, work functions were 0.2 eV too low on average and up to 0.7 (37 faces of 16 crystals), and five elements' mean surface energies within 21% of measurement; compounds' are untested."}, "notes": ["The surface stress is rough: in our test on one face of a metal, it went from 0.8 to 1.9 N/m with the mesh and the thickness.", "The cut breaks 11.3 Ca–Au (3.19 to 3.54 Å), 11.3 Ca–Sb (3.27 to 3.45 Å) and 3.8 Au–Sb (2.72 Å) bonds per nm², for the two new faces together.", "The slab's two sides differ, so its energy and stress are their means, and any pair of numbers is in the order of the terminations.", "The slab is bare and stoichiometric. A learned potential (PET-OMat) chose its cut and starting positions, from which r²SCAN relaxed it, with its middle held. A reconstruction may have been missed, and no other thickness was tried.", "The values leave out spin–orbit coupling."], "caution": "Some of these results are doubtful; see the notes after them.", "structure": {"cell": {"a": 4.652, "c": 8.045}, "sites": [["Ca", "2a", 0, 0, 0], ["Au", "2b", "1/3", "2/3", 0.2132], ["Sb", "2b", "1/3", "2/3", 0.7688]], "relaxed_in": "r²SCAN", "starting_structure": "a calculated one from the Materials Cloud three-dimensional crystals database, as copied in the data set Massive Atomic Diversity", "slab": {"atoms": 30, "thickness_A": 14.2, "surface_cell": {"a": 4.65, "b": 11.39, "gamma": 90.0}}}, "values": {"mean_surface_energy_J_per_m2": 0.62, "work_function_eV": [3.73, 3.88], "mean_tensile_surface_stress_averaged_over_directions_N_per_m": 0.8, "outer_atoms_move_out_from_slab_middle_A": [{"Au": -0.94}, {"Sb": 0.1}]}, "ground_state": {"method": "r²SCAN", "program": "dft", "energy_above_hull_meV_per_atom": 0, "magnetic_order": "none"}, "notes_on_the_results": {"notes": ["Relaxing moves Au atoms by up to 1.1 Å, so the values are of a face that has rearranged, and may no longer end as it was cut.", "Another cut of this face gives 0.62 J/m², as the mean of its two sides."]}, "run_times": {"this_property": ["The learned potential PET-OMat, first guess at the structure, which DFT may not use (6 atoms): 9 s on 4 vCPUs (AMD EPYC).", "The learned potential PET-OMat, screening and relaxations of candidate slabs, 3 runs (at most 112 atoms): from 30 s (1 face) to 4.6 min (13 faces) on 16 vCPUs (AMD EPYC), summing to 6.1 min.", "r²SCAN relaxation in a fixed cell, 6 runs (cell with vacuum): from 18 s (12 atoms, 64 k-points, 6 steps) to 5.5 min (60 atoms, 16 k-points, 8 steps) on 16 vCPUs (AMD EPYC), summing to 9.7 min.", "r²SCAN single point, 7 runs: from 33 s (12 atoms, 756 k-points) to 3.9 min (60 atoms, 30 k-points, cell with vacuum) on 16 vCPUs (AMD EPYC), summing to 8.7 min.", "r²SCAN single point, 4 runs: from 20 s (6 atoms, 1,296 k-points) to 1.9 min (6 atoms, 1,380 k-points) on 4 vCPUs (AMD EPYC), summing to 4.2 min.", "r²SCAN single point with band energies (24 atoms, 84 k-points, bands at 22 k-points, cell with vacuum): 76 s on 16 vCPUs (AMD EPYC).", "Together these used 7.2 vCPU-hours.", "These runs were for 6 cuts of its faces together."]}}